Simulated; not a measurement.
{"fragment": "CH2ICH", "formula": "C2H3I", "face": "W(110)", "about": "Part of a network of reactions for the thermal atomic layer deposition of W on itself. The slab was cut from the crystal at rev-vdW-DF2's lattice (a = 3.172 Å), and is 6.7 Å thick, with its lowest 50% of atoms held. In rev-vdW-DF2's tests of this slab with Cl, CO and an adatom, a finer k-mesh than the energies' moved an energy of adsorption by up to 0.04 eV (2.1%), a wider cell (where the site was the same) by 0.010 eV (0.5%), and more held layers by 0.02 eV (0.8%), where the percentages are of those energies' mean size.", "method": "Plane-wave PAW DFT. rev-vdW-DF2 made the structures and vibrations, from starts that learned potentials proposed, and r²SCAN+rVV10, optB88-vdW and RPBE are single points on those structures. optB88-vdW is close kin to rev-vdW-DF2, so their agreement shows little, and RPBE has no dispersion, so it binds large fragments too weakly. A star marks what is adsorbed. Each fragment is alone in its cell on a clean face, where a film that grows is crowded and rough. Energies are electronic, with no zero-point energy unless they say so. The slab is W64, with its lowest 32 atoms held, in a cell of 1.14 nm² by 25 Å, with a dipole correction. Its k-mesh is 3×3 for structures and 3×3 for energies, which are extrapolated from a Gaussian smearing of 0.2 eV. Each energy had a search for lower electronic states. rev-vdW-DF2's also tested for a magnet, and the other methods have spin only where it found one. Free molecules and solids were relaxed in rev-vdW-DF2 too, in cells and meshes of their own, and each method has one cutoff for them and the slab. Atoms count as bonded within 1.22 times the sum of their covalent radii plus 0.1 Å, and hollows of different stacking aren't told apart. Wavenumbers are with the slab held still, so by the reduced mass the stretch of a bond to one of its atoms is too low, by up to about half where that atom is much the lighter.", "search": "The learned potential PET-MAD relaxed 112 starts, which were made by docking it at random sites. It then tried 64 changes to the lowest. Another learned potential relaxed 144 more starts. DFT relaxed 5 of the proposed structures.", "known_errors": ["Against 9 binding energies of H, O and small molecules on Ru, Rh and Ir, derived from measurements, the mean absolute error was 0.33 eV (29% of the mean size) in rev-vdW-DF2, 0.49 (43%) in r²SCAN+rVV10, 0.33 (29%) in optB88-vdW and 0.29 (25%) in RPBE. In rev-vdW-DF2, all of them were too strong. RPBE's error is mostly that of NH₃ and two alkanes, which it binds too weakly or not at all. In rev-vdW-DF2, 7 differences between them of over 0.2 eV (0.61 on average) were 25% off, and 100% had the right sign. So rev-vdW-DF2 missed our pass mark (0.2 eV and 25%, with differences under 50% off and 85% right in sign). Trends between faces are barely tested. No measured case had a halogen, a precursor or a large ligand, or was on Mo or a compound.", "A random 75 early fragments were searched again, about three times as hard and from another seed. In rev-vdW-DF2 that found a state over 0.1 eV lower (3% of a mean formation energy) in 6 of them, by at most 0.8 eV. The larger ones among them had had about 50 to 65 starts on PET-MAD, where later ones have 112."], "first_starts_that_became_something_else_on_PET-MAD": {"CH2CH* + I*": 79, "C2H2* + H* + I*": 8, "CH2CHI*": 1}, "formation_energy_eV": {"reaction": "2 CH4(g) + HI(g) → CH2ICH* + 3 H2(g)", "rev-vdW-DF2": 0.52, "r²SCAN+rVV10": 0.57, "optB88-vdW": 0.59, "RPBE": 1.78, "range": "1.26 eV, 146% of their mean size (0.07 eV without RPBE)", "signs": "agree"}, "in_rev-vdW-DF2": {"bonded": "C to 3 W; H to 1 W; I to 1 W", "bonds_to_the_slab_Å": {"C1–W(s)": [2.24, 2.24, 2.24], "H2–W(s)": [1.91], "I6–W(s)": [2.79]}, "own_bonds_Å": {"C1–H2": 1.2, "C1–C3": 1.51, "C3–H4": 1.1, "C3–H5": 1.1, "C3–I6": 2.24}, "bader_charge_e": -0.82, "bader_charges_e": {"C1": -0.76, "H2": -0.06, "C3": -0.1, "H4": 0.05, "H5": 0.05, "I6": 0.0}, "work_function_eV": {"clean": 5.02, "with_it": 4.42}, "d_band_centre_of_the_bonded_atoms_when_clean_eV": 0.0, "largest_move_of_a_slab_atom_Å": 0.09, "wavenumbers_cm-1": "22 74 105 127 264 329 381 491 559 736 1015 1042 1092 1390 1478 1955 2942 3008", "structure_Å": "C1 0.00 0.00 1.50; H2 0.93 -0.67 1.86; C3 -0.42 0.31 2.91; H4 -0.74 -0.57 3.50; H5 0.30 0.91 3.48; I6 -2.25 1.60 2.85; W(s) -1.42 -0.94 0.04; W(s) 1.38 -0.97 0.03; W(s) 0.42 1.65 0.04; W(s) -2.39 1.69 0.07"}, "doubts": ["Some of these results are doubtful; see the notes after them."], "notes_on_the_results": {"doubts": ["In DFT 4 of its 5 starts didn't stay whole, and the lowest of those became C2H2* + H* + I*, so this minimum may be a high and short-lived one, whose energy is no guide to how strongly the face binds it."]}, "run_times": ["a search for a fragment's poses with the learned potential PET-MAD (70 atoms): 395 s on 16 vCPUs (AMD EPYC).", "relaxations with a learned potential, and not DFT (70 atoms): 28 s on one shared H100.", "rev-vdW-DF2 relaxation of a slab, 6 runs (64 to 70 atoms): 78 to 1,019 s each on 16 vCPUs (AMD EPYC, Intel Xeon).", "rev-vdW-DF2 single point on a slab, with a search for lower electronic states, 3 runs (64 to 70 atoms): 122 to 496 s each on 16 vCPUs (AMD EPYC, Intel Xeon).", "r²SCAN+rVV10 single point on a slab, with a search for lower electronic states, 2 runs (64 to 70 atoms): 151 to 407 s each on 16 vCPUs (AMD EPYC, Intel Xeon).", "optB88-vdW single point on a slab, with a search for lower electronic states, 2 runs (64 to 70 atoms): 45 to 122 s each on 16 vCPUs (AMD EPYC, Intel Xeon).", "RPBE single point on a slab, with a search for lower electronic states, 2 runs (64 to 70 atoms): 29 to 40 s each on 16 vCPUs (AMD EPYC).", "rev-vdW-DF2 force constants of an adsorbate by finite differences in the DFT code (70 atoms): 3,189 s on 16 vCPUs (Intel Xeon)."]}